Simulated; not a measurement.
{"formula": "Tl2MoCl6", "space_group": "I4/mmm", "property": "effective masses", "method": {"name": "r²SCAN+U+rVV10 without spin–orbit coupling or phonons, as the bare bands' conductivity masses, averaged over each edge's carriers at 300 K", "program": "The DFT code and BoltzTraP2 26.3.1", "known_error": "We have no test on magnets, whose masses depend strongly on the functional and the U."}, "notes": ["A carrier's mass is the harmonic mean over directions.", "The distance to the next band is the least at one k-point, among the states within 0.1 eV of the edge.", "Spin–orbit coupling on its heavy atoms can change the masses markedly.", "Spin–orbit coupling splits a degenerate valence top, and can make the holes' density-of-states mass lighter.", "The moments are held in their order, which a real crystal may have lost at 300 K. Another order, even of nearly the same energy, can halve or double a heavy mass.", "These masses can depend strongly on the U, and with the same U two codes differed by a quarter in one of our tests. Real carriers in such a crystal may hop as small polarons, which are left out.", "The remaining notes are on the crystal's structure and ground state.", "r²SCAN+U+rVV10 can choose the wrong magnetic order, or give one to a crystal that really has none.", "With a U, an order of the d orbitals can distort a crystal far more than it really does."], "caution": "The crystal's structure or ground state is in some doubt; see the notes after the results.", "values": {"electron_mass_mₑ": 1.6, "electron_masses_by_direction_mₑ": {"in the ab plane": 1.1, "along c": 26}, "electron_density_of_states_mass_mₑ": 1.9, "effective_density_of_conduction_states_at_300_K_per_cm3": 6.8e+19, "distance_to_the_next_conduction_band_of_its_spin_eV": 1.16, "hole_mass_mₑ": 2.1, "hole_masses_by_direction_mₑ": {"in the ab plane": 1.5, "along c": 7.1}, "hole_density_of_states_mass_mₑ": 3.4, "effective_density_of_valence_states_at_300_K_per_cm3": 1.6e+20, "distance_to_the_next_valence_band_of_its_spin_eV": 0.0}, "structure": {"cell": {"a": 6.79, "c": 10.158}, "sites": [["Tl", "4d", 0, 0.5, 0.25], ["Mo", "2a", 0, 0, 0], ["Cl", "4e", 0, 0, 0.2392], ["Cl", "8h", 0.247, 0.247, 0]], "relaxed_in": "r²SCAN+U+rVV10 (U = 2.7 eV on Mo)", "starting_structure": "a calculated one from the Materials Project"}, "ground_state": {"method": "r²SCAN+U+rVV10", "program": "dft", "energy_above_hull_meV_per_atom": 0, "magnetic_order": "antiferromagnetic"}, "notes_on_the_results": {"notes": ["Two bands of one spin meet at the valence top.", "The magnetic cell is twice as large as the crystal's primitive cell. That folds the bands, so the next band can be the same one, brought from another wavevector.", "The remaining notes are on the crystal's structure and ground state.", "The crystal's relaxation began in space group Fm-3m with 9 atoms in the primitive cell, and didn't keep that symmetry.", "The gap in r²SCAN+U+rVV10 may be too narrow, but a U on Mo or W can also open a gap in a crystal that is really a metal."]}, "run_times": {"this_property": ["r²SCAN+U+rVV10 single point with band energies, 5 runs (18 atoms, 90 k-points, spin-polarised): from 16 s (bands at 39 k-points) to 66 s (bands at 320 k-points) on 16 vCPUs (AMD EPYC), summing to 3.7 min.", "BoltzTraP2, band interpolation and Boltzmann transport (18 atoms, 6 bands, 529 irreducible k-points): 3 s on 4 vCPUs (Intel Xeon).", "Together these used 60 vCPU-minutes."]}}